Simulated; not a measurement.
{"formula": "Y8Sn5Ge", "space_group": "I-4", "property": "band gap", "method": {"name": "HSE06, without phonons or spin–orbit coupling, but for the values that name the coupling", "program": "dft", "known_error": "In our tests HSE06 closed several narrow gaps, of up to 0.3 eV, and an optical one of 0.75 eV. A zero can also be false where the real crystal has a lower symmetry."}, "structure": {"cell": {"a": 9.203, "c": 9.278}, "sites": [["Y", "8g", 0.0673, 0.1901, 0.3039], ["Y", "8g", 0.0704, 0.3217, 0.9478], ["Sn", "2a", 0, 0, 0], ["Sn", "8g", 0.1228, 0.2499, 0.6263], ["Ge", "2c", 0, 0.5, 0.25]], "relaxed_in": "r²SCAN", "starting_structure": "a calculated one from the Alexandria database"}, "values": {"band_gap_eV": 0.0, "band_gap_with_spin_orbit_eV": 0.0}, "ground_state": {"method": "r²SCAN", "program": "dft", "energy_above_hull_meV_per_atom": 11, "band_gap_eV": 0.0, "band_gap_with_spin_orbit_eV": 0.0, "magnetic_order": "none"}, "notes_on_the_results": {"notes": ["The valence and conduction bands overlap, by at least 0.26 eV.", "When HSE06 is made self-consistent with spin–orbit coupling, any gap is still under 0.05 eV."]}, "run_times": {"this_property": ["HSE06 single point with band energies (14 atoms, 32 k-points, bands at 6 k-points): 54 s on 16 vCPUs (AMD EPYC).", "HSE06+SOC single point with band energies (14 atoms, 32 k-points, bands at 2 k-points): 4.1 min on 32 vCPUs (AMD EPYC).", "Together these used 2.4 vCPU-hours."]}}